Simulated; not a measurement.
{"formula": "HfNbTe4", "space_group": "P-3m1", "property": "magnetic ground state among collinear orders", "method": {"name": "r²SCAN+rVV10", "program": "dft", "known_error": "On metals with no moment on V to Ni or in an f shell in our tests, it told rightly whether a magnet has a net moment or is an antiferromagnet in 4 of 7, gave moments to 7 of 18 that have no magnetic order, and made weak magnets' moments several times too large. Its competing phases and elements may have used any of our builds. Put on one zero, their energies agreed within 0.13 meV per atom in nine of ten, but about one magnetic run in fifty ended in another state."}, "notes": ["The moments are spins alone, and a site's is that within a sphere whose radius is about 0.4 of its atom's shortest bond.", "The values with spin–orbit coupling rest on a further run, with no atom moved and the spins started along c. All the others leave it out."], "caution": "Some of these results are doubtful; see the notes after them.", "values": {"magnetic_order": "ferromagnetic", "kind_of_order_is_decided_in_this_method": false, "net_moment_μB_per_formula_unit": 0.52, "magnetisation_T": 0.035, "site_moments_μB": {"Nb": 0.43}, "spin_polarisation_at_fermi_level_percent": -1, "with_spin_orbit": {"sizes_of_spin_moments_μB": {"Nb": 0.5}, "net_spin_moment_μB_per_formula_unit": 0.61}, "without_it_on_the_same_k_points": {"sizes_of_spin_moments_μB": {"Nb": 0.51}, "net_spin_moment_μB_per_formula_unit": 0.63}, "list_of_orders": [{"order": "parallel spins", "energy_meV_per_magnetic_atom": 0}, {"order": "spins opposed in none of the Nb–Nb pairs at 3.84 Å and all at 13.61 Å (0.6 μB on Nb)", "energy_meV_per_magnetic_atom": 1.8}, {"order": "spins opposed in 2/3 of the Nb–Nb pairs at 3.84 Å and none at 13.61 Å (0.2 μB on Nb)", "energy_meV_per_magnetic_atom": 5.4}, {"order": "spins opposed in 2/3 of the Nb–Nb pairs at 3.84 Å and all at 13.61 Å (0.2 μB on Nb)", "energy_meV_per_magnetic_atom": 5.5}]}, "structure": {"cell": {"a": 3.835, "c": 13.593}, "sites": [["Hf", "1a", 0, 0, 0], ["Nb", "1b", 0, 0, 0.5], ["Te", "2d", "1/3", "2/3", 0.1329], ["Te", "2d", "1/3", "2/3", 0.6292]], "relaxed_in": "r²SCAN+rVV10", "starting_structure": "a calculated one, made by putting other elements into a structure from the Materials Project or the Crystallography Open Database and relaxing it with the learned potential PET-OMat"}, "ground_state": {"method": "r²SCAN+rVV10", "program": "dft", "energy_above_hull_meV_per_atom": 41}, "notes_on_the_results": {"notes": ["By their coarse meshes of k-points, the list's energies can be several meV off.", "The polarisation is averaged over about 0.1 eV, and is negative since it favours the minority spin.", "The magnetic order is undecided, since the lowest states are too close to rank with confidence. One of them has opposed spins and no net moment, and the values are for another. DFT often gives a metal weak moments that the real one lacks, so this one's may not be real.", "This is the lowest state found from seven collinear starts. The list's distances and energies, per Nb, are from rougher runs with fewer k-points, on the structure relaxed from parallel spins. With the two compared states relaxed and with the full k-points, the best other state lies 0.3 meV per Nb higher. The list leaves out the state without moments, which lies at +24."]}}